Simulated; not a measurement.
{"formula": "MgCdS2", "space_group": "P-4m2", "property": "quasiparticle band gap", "method": {"name": "G₀W₀ from r²SCAN, without phonons or spin–orbit coupling, but for the values that name the coupling", "program": "dft", "known_error": "In our tests on 44 semiconductors without heavy atoms, none an oxide, G₀W₀ from r²SCAN missed the measured band gap by 0.15 eV on average, and was more often too wide."}, "notes": ["For the gap with spin–orbit coupling, each band edge is moved as the coupling moves it in r²SCAN.", "Excitons absorb light below this gap: by some tens of meV in a covalent semiconductor, by up to several tenths of an eV in an oxide, and by 1 to 4 eV where molecular ions or separate groups, such as NO₂⁻ or VO₄³⁻, hold them.", "The DFT code gives the quasiparticle levels, and our own scripts extrapolate them in plane waves and k-points and interpolate them onto a denser mesh of k-points."], "caution": "The crystal's structure or ground state is in some doubt; see the notes after the results.", "values": {"band_gap_eV": 3.75, "gap_type": "direct", "valence_top_at": "Γ", "conduction_bottom_at": "Γ", "least_direct_gap_eV": 3.75, "numerical_error_eV": 0.06, "quasiparticle_weight_at_valence_top": 0.78, "quasiparticle_weight_at_conduction_bottom": 0.82, "gap_between_the_same_states_in_r²SCAN_eV": 2.63, "gap_between_the_same_states_with_bare_exchange_eV": 9.1, "band_gap_with_spin_orbit_eV": 3.73, "least_direct_gap_with_spin_orbit_eV": 3.73}, "structure": {"cell": {"a": 4.087, "c": 5.743}, "sites": [["Mg", "1a", 0, 0, 0], ["Cd", "1c", 0.5, 0.5, 0.5], ["S", "2g", 0, 0.5, 0.2367]], "relaxed_in": "r²SCAN", "starting_structure": "a calculated one from the Alexandria database"}, "ground_state": {"method": "r²SCAN", "program": "dft", "energy_above_hull_meV_per_atom": 17, "band_gap_eV": 2.63, "magnetic_order": "none"}, "notes_on_the_results": {"notes": ["On 64 k-points, with the screening and the empty bands cut off at 100 eV, G₀W₀'s gap is an unconverged 3.53 eV. Extrapolating the mesh, from 32 and 64 points, changes that by +0.04 eV. Extrapolating the basis, by runs with harder PAW files and cutoffs of up to 400 eV on a coarser mesh, and by a remainder that is fitted to higher cutoffs in small cells, changes it by +0.18 eV. The numerical error is about ±0.06 eV, mostly from the basis.", "Spin–orbit coupling changes r²SCAN's gap by under 0.02 eV.", "The remaining notes are on the crystal's structure and ground state.", "Learned potentials relaxed some other structures of this formula and put them higher, and DFT didn't calculate them, so one may still be lower."]}, "run_times": {"this_property": ["G₀W₀@r²SCAN quasiparticle energies with their ground state, 6 runs (4 atoms): from 6 s (4 k-points, 239 bands, 100 eV screening cutoff) to 39 s (4 k-points, 1,764 bands, 400 eV screening cutoff) on 4 vCPUs (AMD EPYC), summing to 97 s.", "r²SCAN single point with band energies (4 atoms, 96 k-points, bands at 11 k-points): 5 s on 4 vCPUs (AMD EPYC).", "r²SCAN+SOC single point with band energies (4 atoms, 96 k-points, with a search for the band edges over many further k-points): 5 s on 16 vCPUs (AMD EPYC).", "Together these used 8.1 vCPU-minutes."]}}